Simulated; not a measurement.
{"material": "amorphous Zn₀.₆Ti₀.₄O₁.₄ on GaN", "family": "amorphous insulators on GaN and silicon carbide", "design": {"channel": "GaN", "host": "Zn", "guest": "Ti", "share": 0.4, "nitrogen": 0}, "what": "one periodic stack of amorphous Zn₀.₆Ti₀.₄O₁.₄ and GaN(0001), with two interfaces", "formula": "Ga120Ti21Zn32H18N120O83", "method": "Quenched from the melt with the learned potential PET-MAD, and partly relaxed in r²SCAN with the channel's inner planes held. The barriers use this stack's line-up, HSE06 edges for the channel, and dielectric-dependent PBE0 edges for the vibrating glass. The channel is two mirrored halves, whose backs are capped with hydrogen and face each other across a gap.", "check_against_measurements": {"summary": "Barriers for holes were compared with 18 photoemission values from three groups, mostly of simple oxides on GaN. A change of insulator within one group's values was 0.63 eV off, against 1.03 eV for predicting no change, but among the metal oxides alone it was hardly better than predicting no change. Barriers for electrons failed the same check (1.6 eV off, no better than no change), and oxynitrides, the interface's own dipole and the other properties are unchecked.", "properties": {"barrier for holes": {"bar": "missed, with an error in a change of 0.63 eV, where 0.5 was allowed and predicting no change gives 1.03", "least_change_taken_as_resolved": "0.65 eV"}}, "failed": {"barrier for electrons": "an error in a change of 1.63 eV, against a bar of 0.50 and 1.60 for predicting no change"}}, "known_limit": "Against 12 measured cases on GaN and SiC, ten of this method's conduction edges were within about 0.8 eV, as often high as low. MgO's was about 3 eV too low, and that of an oxide of Al and Ti 1.5 eV too high. So a change in the barrier for electrons between insulators was no better than predicting none.", "caveats": ["By our own rule, a cell is partly crystallised if its cations' strongest Bragg peak is over half a perfect crystal's. Glassy ones have 0.15 to 0.4 of it, and some lie between.", "The hybrid's gaps of these glasses can miss those of real films by about 2 eV either way. Silica's is 9.9 eV against a measured 8.9 (Afanas'ev and Stesmans, 2000), and MgO's barriers on GaN are 2.3 eV for holes and 0.1 for electrons, against a measured 1.2 and 2.8 (Supardan and colleagues, 2019)."], "against_photoemission": "This very pair wasn't compared. In the check's ZnO on GaN, the barrier for holes is 0.71 eV below one group's measured value. This design may miss by another amount.", "quench_ps": 14.7, "partly_crystallised": false, "strongest_bragg_peak_of_the_cations": 0.378, "barriers_ev": {"electrons": 0.603, "holes": 1.041}, "r2scan_gap_at_one_k_point_ev": 2.379, "largest_force_left_ev_angstrom": 0.171, "structure_from_learned_potential": {"lattice_angstrom": [[9.567, 5.524, 0.0], [-9.567, 5.524, 0.0], [0.0, 0.0, 46.436]], "sites_fractional": [["Ga", 0.9995, 0.5036, 0.6043], ["Ga", 0.1688, 0.8342, 0.6043], ["Ga", 0.0015, 0.0072, 0.6033], ["Ga", 0.1679, 0.3387, 0.6049], ["Ga", 0.3363, 0.6727, 0.6057], ["Ga", 0.3327, 0.1701, 0.6041], ["Ga", 0.501, 0.5023, 0.604], ["Ga", 0.6704, 0.8363, 0.6047], ["Ga", 0.5014, 0.0034, 0.602], ["Ga", 0.665, 0.3374, 0.6033], ["Ga", 0.8329, 0.6687, 0.6033], ["Ga", 0.8346, 0.1711, 0.6042], ["N", 0.1673, 0.668, 0.5904], ["N", 0.3328, 0.0032, 0.5902], ["N", 0.1688, 0.1733, 0.5902], ["N", 0.3347, 0.5043, 0.5914], ["N", 0.5029, 0.8357, 0.5905], ["N", 0.4982, 0.3347, 0.5898], ["N", 0.6665, 0.6688, 0.5902], ["N", 0.8345, 0.0053, 0.59], ["N", 0.6695, 0.1723, 0.5901], ["N", 0.8333, 0.5026, 0.5901], ["N", 0.0011, 0.837, 0.5911], ["N", 0.0013, 0.3368, 0.5908], ["Ga", 0.167, 0.6667, 0.5486], ["Ga", 0.3329, 0.0004, 0.5482], ["Ga", 0.1672, 0.1679, 0.5483], ["Ga", 0.3334, 0.5007, 0.5489], ["Ga", 0.5003, 0.8328, 0.5485], ["Ga", 0.4996, 0.3333, 0.5481], ["Ga", 0.6664, 0.667, 0.5483], ["Ga", 0.8332, 0.0006, 0.5483], ["Ga", 0.6675, 0.1676, 0.5481], ["Ga", 0.8336, 0.5002, 0.5482], ["Ga", 0.0004, 0.8338, 0.5486], ["Ga", 0.0003, 0.3337, 0.5486], ["N", 0.0, 0.5, 0.5345], ["N", 0.1667, 0.8333, 0.5345], ["N", 0.0, 0.0, 0.5345], ["N", 0.1667, 0.3333, 0.5345], ["N", 0.3333, 0.6667, 0.5345], ["N", 0.3333, 0.1667, 0.5345], ["N", 0.5, 0.5, 0.5345], ["N", 0.6667, 0.8333, 0.5345], ["N", 0.5, 0.0, 0.5345], ["N", 0.6667, 0.3333, 0.5345], ["N", 0.8333, 0.6667, 0.5345], ["N", 0.8333, 0.1667, 0.5345], ["Ga", 0.0, 0.5, 0.4924], ["Ga", 0.1667, 0.8333, 0.4924], ["Ga", 0.0, 0.0, 0.4924], ["Ga", 0.1667, 0.3333, 0.4924], ["Ga", 0.3333, 0.6667, 0.4924], ["Ga", 0.3333, 0.1667, 0.4924], ["Ga", 0.5, 0.5, 0.4924], ["Ga", 0.6667, 0.8333, 0.4924], ["Ga", 0.5, 0.0, 0.4924], ["Ga", 0.6667, 0.3333, 0.4924], ["Ga", 0.8333, 0.6667, 0.4924], ["Ga", 0.8333, 0.1667, 0.4924], ["N", 0.1667, 0.6667, 0.4786], ["N", 0.3333, 1.0, 0.4786], ["N", 0.1667, 0.1667, 0.4786], ["N", 0.3333, 0.5, 0.4786], ["N", 0.5, 0.8333, 0.4786], ["N", 0.5, 0.3333, 0.4786], ["N", 0.6667, 0.6667, 0.4786], ["N", 0.8333, 1.0, 0.4786], ["N", 0.6667, 0.1667, 0.4786], ["N", 0.8333, 0.5, 0.4786], ["N", 0.0, 0.8333, 0.4786], ["N", 1.0, 0.3333, 0.4786], ["Ga", 0.1667, 0.6667, 0.4364], ["Ga", 0.3333, 1.0, 0.4364], ["Ga", 0.1667, 0.1667, 0.4364], ["Ga", 0.3333, 0.5, 0.4364], ["Ga", 0.5, 0.8333, 0.4364], ["Ga", 0.5, 0.3333, 0.4364], ["Ga", 0.6667, 0.6667, 0.4364], ["Ga", 0.8333, 1.0, 0.4364], ["Ga", 0.6667, 0.1667, 0.4364], ["Ga", 0.8333, 0.5, 0.4364], ["Ga", 0.0, 0.8333, 0.4364], ["Ga", 1.0, 0.3333, 0.4364], ["N", 0.0, 0.5, 0.4227], ["N", 0.1667, 0.8333, 0.4227], ["N", 0.0, 0.0, 0.4227], ["N", 0.1667, 0.3333, 0.4227], ["N", 0.3333, 0.6667, 0.4227], ["N", 0.3333, 0.1667, 0.4227], ["N", 0.5, 0.5, 0.4227], ["N", 0.6667, 0.8333, 0.4227], ["N", 0.5, 0.0, 0.4227], ["N", 0.6667, 0.3333, 0.4227], ["N", 0.8333, 0.6667, 0.4227], ["N", 0.8333, 0.1667, 0.4227], ["Ga", 0.0, 0.5, 0.3805], ["Ga", 0.1667, 0.8333, 0.3805], ["Ga", 0.0, 0.0, 0.3805], ["Ga", 0.1667, 0.3333, 0.3805], ["Ga", 0.3333, 0.6667, 0.3805], ["Ga", 0.3333, 0.1667, 0.3805], ["Ga", 0.5, 0.5, 0.3805], ["Ga", 0.6667, 0.8333, 0.3805], ["Ga", 0.5, 0.0, 0.3805], ["Ga", 0.6667, 0.3333, 0.3805], ["Ga", 0.8333, 0.6667, 0.3805], ["Ga", 0.8333, 0.1667, 0.3805], ["N", 0.1667, 0.6667, 0.3667], ["N", 0.3333, 1.0, 0.3667], ["N", 0.1667, 0.1667, 0.3667], ["N", 0.3333, 0.5, 0.3667], ["N", 0.5, 0.8333, 0.3667], ["N", 0.5, 0.3333, 0.3667], ["N", 0.6667, 0.6667, 0.3667], ["N", 0.8333, 1.0, 0.3667], ["N", 0.6667, 0.1667, 0.3667], ["N", 0.8333, 0.5, 0.3667], ["N", 0.0, 0.8333, 0.3667], ["N", 1.0, 0.3333, 0.3667], ["H", 0.3333, 1.0, 0.3448], ["H", 0.1667, 0.1667, 0.3448], ["H", 0.3333, 0.5, 0.3448], ["H", 0.5, 0.8333, 0.3448], ["H", 0.6667, 0.6667, 0.3448], ["H", 0.6667, 0.1667, 0.3448], ["H", 0.8333, 0.5, 0.3448], ["H", 0.0, 0.8333, 0.3448], ["H", 1.0, 0.3333, 0.3448], ["Ga", 0.0004, 0.4994, 0.9972], ["Ga", 0.1693, 0.8371, 0.9985], ["Ga", 0.0019, 0.0028, 0.0013], ["Ga", 0.173, 0.3396, 0.9999], ["Ga", 0.3383, 0.6696, 0.0001], ["Ga", 0.3346, 0.1686, 0.0015], ["Ga", 0.5029, 0.5029, 0.0003], ["Ga", 0.6715, 0.8356, 0.9986], ["Ga", 0.4992, 0.0023, 0.9994], ["Ga", 0.6651, 0.3334, 0.0013], ["Ga", 0.8344, 0.6677, 0.9998], ["Ga", 0.8342, 0.1691, 0.0015], ["N", 0.1678, 0.6683, 0.0119], ["N", 0.3328, 0.0012, 0.0144], ["N", 0.1679, 0.1699, 0.0141], ["N", 0.3377, 0.5034, 0.0147], ["N", 0.5054, 0.838, 0.0128], ["N", 0.4998, 0.3358, 0.0146], ["N", 0.6687, 0.6692, 0.0137], ["N", 0.8348, 0.0015, 0.0145], ["N", 0.6659, 0.167, 0.014], ["N", 0.8353, 0.501, 0.0132], ["N", 0.0016, 0.8345, 0.0134], ["N", 0.0036, 0.3361, 0.0133], ["Ga", 0.1665, 0.6667, 0.0548], ["Ga", 0.3331, 0.9997, 0.0559], ["Ga", 0.1669, 0.1674, 0.056], ["Ga", 0.3341, 0.5003, 0.0561], ["Ga", 0.5013, 0.8342, 0.0552], ["Ga", 0.4999, 0.3339, 0.0563], ["Ga", 0.667, 0.6673, 0.0556], ["Ga", 0.8332, 0.9997, 0.056], ["Ga", 0.6661, 0.1663, 0.056], ["Ga", 0.8343, 0.5004, 0.0554], ["Ga", 0.0005, 0.8333, 0.0556], ["Ga", 0.001, 0.3343, 0.0555], ["N", 0.0, 0.5, 0.0697], ["N", 0.1667, 0.8333, 0.0697], ["N", 0.0, 0.0, 0.0697], ["N", 0.1667, 0.3333, 0.0697], ["N", 0.3333, 0.6667, 0.0697], ["N", 0.3333, 0.1667, 0.0697], ["N", 0.5, 0.5, 0.0697], ["N", 0.6667, 0.8333, 0.0697], ["N", 0.5, 0.0, 0.0697], ["N", 0.6667, 0.3333, 0.0697], ["N", 0.8333, 0.6667, 0.0697], ["N", 0.8333, 0.1667, 0.0697], ["Ga", 0.0, 0.5, 0.1119], ["Ga", 0.1667, 0.8333, 0.1119], ["Ga", 0.0, 0.0, 0.1119], ["Ga", 0.1667, 0.3333, 0.1119], ["Ga", 0.3333, 0.6667, 0.1119], ["Ga", 0.3333, 0.1667, 0.1119], ["Ga", 0.5, 0.5, 0.1119], ["Ga", 0.6667, 0.8333, 0.1119], ["Ga", 0.5, 0.0, 0.1119], ["Ga", 0.6667, 0.3333, 0.1119], ["Ga", 0.8333, 0.6667, 0.1119], ["Ga", 0.8333, 0.1667, 0.1119], ["N", 0.1667, 0.6667, 0.1256], ["N", 0.3333, 1.0, 0.1256], ["N", 0.1667, 0.1667, 0.1256], ["N", 0.3333, 0.5, 0.1256], ["N", 0.5, 0.8333, 0.1256], ["N", 0.5, 0.3333, 0.1256], ["N", 0.6667, 0.6667, 0.1256], ["N", 0.8333, 1.0, 0.1256], ["N", 0.6667, 0.1667, 0.1256], ["N", 0.8333, 0.5, 0.1256], ["N", 0.0, 0.8333, 0.1256], ["N", 1.0, 0.3333, 0.1256], ["Ga", 0.1667, 0.6667, 0.1678], ["Ga", 0.3333, 1.0, 0.1678], ["Ga", 0.1667, 0.1667, 0.1678], ["Ga", 0.3333, 0.5, 0.1678], ["Ga", 0.5, 0.8333, 0.1678], ["Ga", 0.5, 0.3333, 0.1678], ["Ga", 0.6667, 0.6667, 0.1678], ["Ga", 0.8333, 1.0, 0.1678], ["Ga", 0.6667, 0.1667, 0.1678], ["Ga", 0.8333, 0.5, 0.1678], ["Ga", 0.0, 0.8333, 0.1678], ["Ga", 1.0, 0.3333, 0.1678], ["N", 0.0, 0.5, 0.1816], ["N", 0.1667, 0.8333, 0.1816], ["N", 0.0, 0.0, 0.1816], ["N", 0.1667, 0.3333, 0.1816], ["N", 0.3333, 0.6667, 0.1816], ["N", 0.3333, 0.1667, 0.1816], ["N", 0.5, 0.5, 0.1816], ["N", 0.6667, 0.8333, 0.1816], ["N", 0.5, 0.0, 0.1816], ["N", 0.6667, 0.3333, 0.1816], ["N", 0.8333, 0.6667, 0.1816], ["N", 0.8333, 0.1667, 0.1816], ["Ga", 0.0, 0.5, 0.2237], ["Ga", 0.1667, 0.8333, 0.2237], ["Ga", 0.0, 0.0, 0.2237], ["Ga", 0.1667, 0.3333, 0.2237], ["Ga", 0.3333, 0.6667, 0.2237], ["Ga", 0.3333, 0.1667, 0.2237], ["Ga", 0.5, 0.5, 0.2237], ["Ga", 0.6667, 0.8333, 0.2237], ["Ga", 0.5, 0.0, 0.2237], ["Ga", 0.6667, 0.3333, 0.2237], ["Ga", 0.8333, 0.6667, 0.2237], ["Ga", 0.8333, 0.1667, 0.2237], ["N", 0.1667, 0.6667, 0.2375], ["N", 0.3333, 1.0, 0.2375], ["N", 0.1667, 0.1667, 0.2375], ["N", 0.3333, 0.5, 0.2375], ["N", 0.5, 0.8333, 0.2375], ["N", 0.5, 0.3333, 0.2375], ["N", 0.6667, 0.6667, 0.2375], ["N", 0.8333, 1.0, 0.2375], ["N", 0.6667, 0.1667, 0.2375], ["N", 0.8333, 0.5, 0.2375], ["N", 0.0, 0.8333, 0.2375], ["N", 1.0, 0.3333, 0.2375], ["H", 0.3333, 1.0, 0.2595], ["H", 0.1667, 0.1667, 0.2595], ["H", 0.3333, 0.5, 0.2595], ["H", 0.5, 0.8333, 0.2595], ["H", 0.6667, 0.6667, 0.2595], ["H", 0.6667, 0.1667, 0.2595], ["H", 0.8333, 0.5, 0.2595], ["H", 0.0, 0.8333, 0.2595], ["H", 1.0, 0.3333, 0.2595], ["Zn", 0.8569, 0.3105, 0.8122], ["Zn", 0.4828, 0.7409, 0.8221], ["Ti", 0.8406, 0.0222, 0.9433], ["O", 0.3274, 0.9877, 0.8459], ["Zn", 0.8531, 0.852, 0.6631], ["O", 0.8698, 0.4235, 0.7387], ["O", 0.8271, 0.7024, 0.7794], ["O", 0.3701, 0.3896, 0.75], ["O", 0.9967, 0.6275, 0.8012], ["O", 0.1676, 0.0306, 0.9173], ["O", 0.6053, 0.074, 0.8749], ["O", 0.6854, 0.2121, 0.696], ["O", 0.7608, 0.398, 0.7921], ["Ti", 0.1791, 0.1766, 0.936], ["Ti", 0.8571, 0.5574, 0.7693], ["Ti", 0.4239, 0.9409, 0.8717], ["Zn", 0.3512, 0.1638, 0.7174], ["O", 0.4965, 0.3318, 0.86], ["O", 0.6996, 0.8554, 0.6437], ["O", 0.5047, 0.3413, 0.8027], ["Zn", 0.3339, 0.3156, 0.8766], ["O", 0.8057, 0.4959, 0.6878], ["Zn", 0.1628, 0.0125, 0.8462], ["O", 0.1813, 0.6731, 0.8518], ["Zn", 0.8306, 0.9715, 0.8228], ["O", 0.5196, 0.509, 0.9596], ["O", 0.4758, 0.5795, 0.8], ["O", 0.5092, 0.0123, 0.6415], ["Ti", 0.0635, 0.5315, 0.7244], ["O", 0.0506, 0.6794, 0.7456], ["O", 0.0055, 0.0185, 0.9607], ["O", 0.3633, 0.6531, 0.9617], ["O", 0.6561, 0.8591, 0.8008], ["O", 0.1811, 0.0022, 0.7354], ["Ti", 0.3589, 0.5292, 0.9377], ["Zn", 0.3803, 0.7091, 0.7559], ["Zn", 0.8199, 0.3421, 0.662], ["O", 0.5511, 0.9107, 0.6932], ["O", 0.6619, 0.4782, 0.9178], ["Zn", 0.6267, 0.8314, 0.8892], ["O", 0.1426, 0.1637, 0.8614], ["Zn", 0.6716, 0.8493, 0.7119], ["Zn", 0.0405, 0.3766, 0.9318], ["O", 0.7147, 0.8475, 0.959], ["O", 0.6553, 0.3433, 0.6434], ["O", 0.1664, 0.3479, 0.646], ["O", 0.1769, 0.835, 0.6442], ["O", 0.8347, 0.673, 0.96], ["Zn", 0.3533, 0.8514, 0.6633], ["O", 0.8182, 0.6586, 0.6436], ["O", 0.0604, 0.205, 0.7466], ["O", 0.0106, 0.9943, 0.81], ["O", 0.0083, 0.8206, 0.8508], ["Ti", 0.1247, 0.3146, 0.8399], ["Zn", 0.1656, 0.9952, 0.6602], ["O", 0.5383, 0.3838, 0.6965], ["O", 0.8681, 0.0076, 0.7005], ["O", 0.5423, 0.6592, 0.9138], ["O", 0.7285, 0.5857, 0.8471], ["O", 0.9901, 0.5012, 0.6442], ["O", 0.6949, 0.0564, 0.7408], ["O", 0.008, 0.8546, 0.6849], ["O", 0.463, 0.7883, 0.8626], ["O", 0.2099, 0.5299, 0.743], ["Zn", 0.0348, 0.0017, 0.713], ["O", 0.7885, 0.8745, 0.8597], ["O", 0.3313, 0.681, 0.6451], ["O", 0.9797, 0.4745, 0.9581], ["O", 0.0136, 0.0274, 0.6429], ["Zn", 0.9581, 0.0841, 0.8836], ["Zn", 0.039, 0.1425, 0.7849], ["Zn", 0.5735, 0.2399, 0.7786], ["Zn", 0.6788, 0.0301, 0.7822], ["O", 0.2055, 0.3576, 0.9605], ["O", 0.5516, 0.0798, 0.7982], ["Ti", 0.6818, 0.6379, 0.9338], ["Zn", 0.331, 0.3431, 0.6646], ["Zn", 0.0053, 0.682, 0.6687], ["O", 0.2249, 0.5156, 0.9126], ["O", 0.659, 0.6547, 0.6931], ["O", 0.3638, 0.4871, 0.7003], ["O", 0.3343, 0.1761, 0.9611], ["Ti", 0.6657, 0.5248, 0.6663], ["O", 0.8478, 0.7603, 0.908], ["O", 0.3432, 0.3346, 0.9178], ["O", 0.6807, 0.5004, 0.7435], ["O", 0.2114, 0.294, 0.806], ["O", 0.8522, 0.3348, 0.9076], ["O", 0.1316, 0.6332, 0.6925], ["O", 0.8201, 0.149, 0.962], ["Ti", 0.388, 0.4005, 0.79], ["O", 0.4557, 0.993, 0.961], ["O", 0.3942, 0.0392, 0.692], ["Ti", 0.5444, 0.0448, 0.7169], ["Zn", 0.6668, 0.9989, 0.6586], ["O", 0.0658, 0.4255, 0.8184], ["Ti", 0.1441, 0.6182, 0.8164], ["O", 0.5309, 0.2057, 0.7381], ["Ti", 0.7836, 0.23, 0.8765], ["O", 0.0294, 0.1907, 0.9205], ["Zn", 0.277, 0.6154, 0.8778], ["O", 0.776, 0.0028, 0.906], ["Ti", 0.5225, 0.5296, 0.7197], ["Ti", 0.5035, 0.3155, 0.936], ["O", 0.3773, 0.883, 0.7421], ["Zn", 0.8078, 0.4283, 0.9387], ["O", 0.3365, 0.8897, 0.9054], ["Ti", 0.6354, 0.4013, 0.8369], ["O", 0.3251, 0.7286, 0.798], ["Zn", 0.9997, 0.1777, 0.6624], ["O", 0.3275, 0.1711, 0.6447], ["O", 0.7569, 0.3312, 0.8477], ["O", 0.5537, 0.7023, 0.7417], ["Zn", 0.997, 0.8133, 0.805], ["O", 0.1966, 0.8968, 0.7878], ["O", 0.8345, 0.1783, 0.6455], ["Zn", 0.8824, 0.1679, 0.725], ["O", 0.8666, 0.1462, 0.8004], ["Zn", 0.1682, 0.5227, 0.6612], ["Zn", 0.0013, 0.8428, 0.9399], ["Zn", 0.6591, 0.7109, 0.7783], ["Ti", 0.8437, 0.7454, 0.8676], ["Ti", 0.1978, 0.3492, 0.7242], ["O", 0.4668, 0.1692, 0.9157], ["O", 0.2709, 0.4477, 0.8573], ["Zn", 0.4994, 0.1708, 0.6604], ["Ti", 0.3345, 0.9962, 0.9368], ["O", 0.6394, 0.3238, 0.9622], ["O", 0.508, 0.4856, 0.6439], ["O", 0.1691, 0.8638, 0.9588], ["O", 0.0409, 0.3508, 0.7046], ["Zn", 0.3689, 0.9436, 0.8069], ["Ti", 0.2028, 0.8637, 0.7504], ["O", 0.2125, 0.2152, 0.6993], ["O", 0.9363, 0.2238, 0.8598], ["Ti", 0.6983, 0.3761, 0.7183]]}, "structure_after_r2scan": {"lattice_angstrom": [[9.567, 5.524, 0.0], [-9.567, 5.524, 0.0], [0.0, 0.0, 46.436]], "sites_fractional": [["Ga", 0.9997, 0.5021, 0.6034], ["Ga", 0.1681, 0.8323, 0.6044], ["Ga", 0.0011, 0.0056, 0.6048], ["Ga", 0.1692, 0.3371, 0.6042], ["Ga", 0.3368, 0.6713, 0.6051], ["Ga", 0.3336, 0.1667, 0.6045], ["Ga", 0.5015, 0.5001, 0.6037], ["Ga", 0.6709, 0.834, 0.6054], ["Ga", 0.5024, 0.0014, 0.6023], ["Ga", 0.664, 0.3341, 0.6027], ["Ga", 0.8322, 0.6659, 0.6039], ["Ga", 0.8343, 0.1681, 0.6041], ["N", 0.1678, 0.6671, 0.5901], ["N", 0.3334, 0.0007, 0.5903], ["N", 0.1688, 0.1702, 0.5907], ["N", 0.3358, 0.5033, 0.5911], ["N", 0.5044, 0.8342, 0.5905], ["N", 0.4973, 0.332, 0.5896], ["N", 0.6671, 0.6671, 0.5904], ["N", 0.835, 0.0029, 0.5903], ["N", 0.6698, 0.1699, 0.5899], ["N", 0.8327, 0.5009, 0.5899], ["N", 0.0, 0.8356, 0.5917], ["N", 0.0014, 0.3346, 0.5907], ["Ga", 0.1672, 0.6669, 0.5484], ["Ga", 0.3331, 0.0002, 0.5483], ["Ga", 0.1671, 0.1672, 0.5486], ["Ga", 0.3337, 0.5007, 0.5487], ["Ga", 0.5007, 0.8328, 0.5486], ["Ga", 0.4992, 0.3329, 0.548], ["Ga", 0.6667, 0.667, 0.5484], ["Ga", 0.8334, 0.0003, 0.5485], ["Ga", 0.6675, 0.1672, 0.5481], ["Ga", 0.8334, 0.5003, 0.5481], ["Ga", 0.0001, 0.8338, 0.5489], ["Ga", 0.0002, 0.3333, 0.5485], ["N", 0.0, 0.5, 0.5345], ["N", 0.1667, 0.8333, 0.5345], ["N", 0.0, 0.0, 0.5345], ["N", 0.1667, 0.3333, 0.5345], ["N", 0.3333, 0.6667, 0.5345], ["N", 0.3333, 0.1667, 0.5345], ["N", 0.5, 0.5, 0.5345], ["N", 0.6667, 0.8333, 0.5345], ["N", 0.5, 0.0, 0.5345], ["N", 0.6667, 0.3333, 0.5345], ["N", 0.8333, 0.6667, 0.5345], ["N", 0.8333, 0.1667, 0.5345], ["Ga", 0.0, 0.5, 0.4924], ["Ga", 0.1667, 0.8333, 0.4924], ["Ga", 0.0, 0.0, 0.4924], ["Ga", 0.1667, 0.3333, 0.4924], ["Ga", 0.3333, 0.6667, 0.4924], ["Ga", 0.3333, 0.1667, 0.4924], ["Ga", 0.5, 0.5, 0.4924], ["Ga", 0.6667, 0.8333, 0.4924], ["Ga", 0.5, 0.0, 0.4924], ["Ga", 0.6667, 0.3333, 0.4924], ["Ga", 0.8333, 0.6667, 0.4924], ["Ga", 0.8333, 0.1667, 0.4924], ["N", 0.1667, 0.6667, 0.4786], ["N", 0.3333, 1.0, 0.4786], ["N", 0.1667, 0.1667, 0.4786], ["N", 0.3333, 0.5, 0.4786], ["N", 0.5, 0.8333, 0.4786], ["N", 0.5, 0.3333, 0.4786], ["N", 0.6667, 0.6667, 0.4786], ["N", 0.8333, 1.0, 0.4786], ["N", 0.6667, 0.1667, 0.4786], ["N", 0.8333, 0.5, 0.4786], ["N", 0.0, 0.8333, 0.4786], ["N", 1.0, 0.3333, 0.4786], ["Ga", 0.1667, 0.6667, 0.4364], ["Ga", 0.3333, 1.0, 0.4364], ["Ga", 0.1667, 0.1667, 0.4364], ["Ga", 0.3333, 0.5, 0.4364], ["Ga", 0.5, 0.8333, 0.4364], ["Ga", 0.5, 0.3333, 0.4364], ["Ga", 0.6667, 0.6667, 0.4364], ["Ga", 0.8333, 1.0, 0.4364], ["Ga", 0.6667, 0.1667, 0.4364], ["Ga", 0.8333, 0.5, 0.4364], ["Ga", 0.0, 0.8333, 0.4364], ["Ga", 1.0, 0.3333, 0.4364], ["N", 0.0, 0.5, 0.4227], ["N", 0.1667, 0.8333, 0.4227], ["N", 0.0, 0.0, 0.4227], ["N", 0.1667, 0.3333, 0.4227], ["N", 0.3333, 0.6667, 0.4227], ["N", 0.3333, 0.1667, 0.4227], ["N", 0.5, 0.5, 0.4227], ["N", 0.6667, 0.8333, 0.4227], ["N", 0.5, 0.0, 0.4227], ["N", 0.6667, 0.3333, 0.4227], ["N", 0.8333, 0.6667, 0.4227], ["N", 0.8333, 0.1667, 0.4227], ["Ga", 0.0, 0.5, 0.3805], ["Ga", 0.1667, 0.8333, 0.3805], ["Ga", 0.0, 0.0, 0.3805], ["Ga", 0.1667, 0.3333, 0.3805], ["Ga", 0.3333, 0.6667, 0.3805], ["Ga", 0.3333, 0.1667, 0.3805], ["Ga", 0.5, 0.5, 0.3805], ["Ga", 0.6667, 0.8333, 0.3805], ["Ga", 0.5, 0.0, 0.3805], ["Ga", 0.6667, 0.3333, 0.3805], ["Ga", 0.8333, 0.6667, 0.3805], ["Ga", 0.8333, 0.1667, 0.3805], ["N", 0.1667, 0.6667, 0.3667], ["N", 0.3333, 1.0, 0.3667], ["N", 0.1667, 0.1667, 0.3667], ["N", 0.3333, 0.5, 0.3667], ["N", 0.5, 0.8333, 0.3667], ["N", 0.5, 0.3333, 0.3667], ["N", 0.6667, 0.6667, 0.3667], ["N", 0.8333, 1.0, 0.3667], ["N", 0.6667, 0.1667, 0.3667], ["N", 0.8333, 0.5, 0.3667], ["N", 0.0, 0.8333, 0.3667], ["N", 1.0, 0.3333, 0.3667], ["H", 0.3333, 1.0, 0.3448], ["H", 0.1667, 0.1667, 0.3448], ["H", 0.3333, 0.5, 0.3448], ["H", 0.5, 0.8333, 0.3448], ["H", 0.6667, 0.6667, 0.3448], ["H", 0.6667, 0.1667, 0.3448], ["H", 0.8333, 0.5, 0.3448], ["H", 0.0, 0.8333, 0.3448], ["H", 1.0, 0.3333, 0.3448], ["Ga", 0.9973, 0.4938, 0.9972], ["Ga", 0.1659, 0.8333, 0.9985], ["Ga", 0.9987, 0.9991, 0.0014], ["Ga", 0.1715, 0.3353, 0.0006], ["Ga", 0.3362, 0.6656, 0.0001], ["Ga", 0.3318, 0.1648, 0.0014], ["Ga", 0.5003, 0.4994, 0.0003], ["Ga", 0.6678, 0.8333, 0.9996], ["Ga", 0.4953, 0.998, 0.9991], ["Ga", 0.6611, 0.3305, 0.0015], ["Ga", 0.8313, 0.6651, 0.9999], ["Ga", 0.8312, 0.1651, 0.002], ["N", 0.1651, 0.6639, 0.0115], ["N", 0.3303, 0.9977, 0.0143], ["N", 0.1655, 0.1655, 0.0143], ["N", 0.336, 0.5003, 0.0149], ["N", 0.5017, 0.8347, 0.0131], ["N", 0.4968, 0.3327, 0.0147], ["N", 0.6657, 0.6664, 0.0138], ["N", 0.8327, 0.9992, 0.0147], ["N", 0.6627, 0.1636, 0.014], ["N", 0.833, 0.4979, 0.0129], ["N", 0.999, 0.8315, 0.0135], ["N", 0.0013, 0.3318, 0.0136], ["Ga", 0.1661, 0.6661, 0.0547], ["Ga", 0.3328, 0.9994, 0.0559], ["Ga", 0.1666, 0.1668, 0.0561], ["Ga", 0.334, 0.5001, 0.0562], ["Ga", 0.5006, 0.8339, 0.0554], ["Ga", 0.4994, 0.3336, 0.0563], ["Ga", 0.6665, 0.6668, 0.0557], ["Ga", 0.8331, 0.9996, 0.0563], ["Ga", 0.6655, 0.1657, 0.056], ["Ga", 0.834, 0.5001, 0.0553], ["Ga", 0.0002, 0.833, 0.0556], ["Ga", 0.0007, 0.3338, 0.0557], ["N", 0.0, 0.5, 0.0697], ["N", 0.1667, 0.8333, 0.0697], ["N", 0.0, 0.0, 0.0697], ["N", 0.1667, 0.3333, 0.0697], ["N", 0.3333, 0.6667, 0.0697], ["N", 0.3333, 0.1667, 0.0697], ["N", 0.5, 0.5, 0.0697], ["N", 0.6667, 0.8333, 0.0697], ["N", 0.5, 0.0, 0.0697], ["N", 0.6667, 0.3333, 0.0697], ["N", 0.8333, 0.6667, 0.0697], ["N", 0.8333, 0.1667, 0.0697], ["Ga", 0.0, 0.5, 0.1119], ["Ga", 0.1667, 0.8333, 0.1119], ["Ga", 0.0, 0.0, 0.1119], ["Ga", 0.1667, 0.3333, 0.1119], ["Ga", 0.3333, 0.6667, 0.1119], ["Ga", 0.3333, 0.1667, 0.1119], ["Ga", 0.5, 0.5, 0.1119], ["Ga", 0.6667, 0.8333, 0.1119], ["Ga", 0.5, 0.0, 0.1119], ["Ga", 0.6667, 0.3333, 0.1119], ["Ga", 0.8333, 0.6667, 0.1119], ["Ga", 0.8333, 0.1667, 0.1119], ["N", 0.1667, 0.6667, 0.1256], ["N", 0.3333, 1.0, 0.1256], ["N", 0.1667, 0.1667, 0.1256], ["N", 0.3333, 0.5, 0.1256], ["N", 0.5, 0.8333, 0.1256], ["N", 0.5, 0.3333, 0.1256], ["N", 0.6667, 0.6667, 0.1256], ["N", 0.8333, 1.0, 0.1256], ["N", 0.6667, 0.1667, 0.1256], ["N", 0.8333, 0.5, 0.1256], ["N", 0.0, 0.8333, 0.1256], ["N", 1.0, 0.3333, 0.1256], ["Ga", 0.1667, 0.6667, 0.1678], ["Ga", 0.3333, 1.0, 0.1678], ["Ga", 0.1667, 0.1667, 0.1678], ["Ga", 0.3333, 0.5, 0.1678], ["Ga", 0.5, 0.8333, 0.1678], ["Ga", 0.5, 0.3333, 0.1678], ["Ga", 0.6667, 0.6667, 0.1678], ["Ga", 0.8333, 1.0, 0.1678], ["Ga", 0.6667, 0.1667, 0.1678], ["Ga", 0.8333, 0.5, 0.1678], ["Ga", 0.0, 0.8333, 0.1678], ["Ga", 1.0, 0.3333, 0.1678], ["N", 0.0, 0.5, 0.1816], ["N", 0.1667, 0.8333, 0.1816], ["N", 0.0, 0.0, 0.1816], ["N", 0.1667, 0.3333, 0.1816], ["N", 0.3333, 0.6667, 0.1816], ["N", 0.3333, 0.1667, 0.1816], ["N", 0.5, 0.5, 0.1816], ["N", 0.6667, 0.8333, 0.1816], ["N", 0.5, 0.0, 0.1816], ["N", 0.6667, 0.3333, 0.1816], ["N", 0.8333, 0.6667, 0.1816], ["N", 0.8333, 0.1667, 0.1816], ["Ga", 0.0, 0.5, 0.2237], ["Ga", 0.1667, 0.8333, 0.2237], ["Ga", 0.0, 0.0, 0.2237], ["Ga", 0.1667, 0.3333, 0.2237], ["Ga", 0.3333, 0.6667, 0.2237], ["Ga", 0.3333, 0.1667, 0.2237], ["Ga", 0.5, 0.5, 0.2237], ["Ga", 0.6667, 0.8333, 0.2237], ["Ga", 0.5, 0.0, 0.2237], ["Ga", 0.6667, 0.3333, 0.2237], ["Ga", 0.8333, 0.6667, 0.2237], ["Ga", 0.8333, 0.1667, 0.2237], ["N", 0.1667, 0.6667, 0.2375], ["N", 0.3333, 1.0, 0.2375], ["N", 0.1667, 0.1667, 0.2375], ["N", 0.3333, 0.5, 0.2375], ["N", 0.5, 0.8333, 0.2375], ["N", 0.5, 0.3333, 0.2375], ["N", 0.6667, 0.6667, 0.2375], ["N", 0.8333, 1.0, 0.2375], ["N", 0.6667, 0.1667, 0.2375], ["N", 0.8333, 0.5, 0.2375], ["N", 0.0, 0.8333, 0.2375], ["N", 1.0, 0.3333, 0.2375], ["H", 0.3333, 1.0, 0.2595], ["H", 0.1667, 0.1667, 0.2595], ["H", 0.3333, 0.5, 0.2595], ["H", 0.5, 0.8333, 0.2595], ["H", 0.6667, 0.6667, 0.2595], ["H", 0.6667, 0.1667, 0.2595], ["H", 0.8333, 0.5, 0.2595], ["H", 0.0, 0.8333, 0.2595], ["H", 1.0, 0.3333, 0.2595], ["Zn", 0.8407, 0.2766, 0.8127], ["Zn", 0.4685, 0.6963, 0.8209], ["Ti", 0.8335, 0.0165, 0.9434], ["O", 0.3051, 0.9676, 0.8474], ["Zn", 0.855, 0.8501, 0.6652], ["O", 0.8499, 0.3819, 0.7377], ["O", 0.8124, 0.6631, 0.7763], ["O", 0.3482, 0.3416, 0.7505], ["O", 0.9701, 0.5847, 0.8017], ["O", 0.1573, 0.0167, 0.9178], ["O", 0.5688, 0.0079, 0.8727], ["O", 0.6639, 0.1779, 0.6934], ["O", 0.7449, 0.3594, 0.7907], ["Ti", 0.1753, 0.1665, 0.9366], ["Ti", 0.8471, 0.5181, 0.7691], ["Ti", 0.3805, 0.8813, 0.8695], ["Zn", 0.3252, 0.1044, 0.7188], ["O", 0.4724, 0.2983, 0.8603], ["O", 0.7006, 0.8491, 0.6444], ["O", 0.4753, 0.284, 0.8027], ["Zn", 0.3097, 0.282, 0.8768], ["O", 0.7981, 0.4682, 0.688], ["Zn", 0.1305, 0.9757, 0.8463], ["O", 0.2005, 0.6796, 0.85], ["Zn", 0.8144, 0.933, 0.8222], ["O", 0.5164, 0.4959, 0.9598], ["O", 0.4716, 0.5326, 0.8008], ["O", 0.5112, 0.0062, 0.6417], ["Ti", 0.0412, 0.4764, 0.7228], ["O", 0.0422, 0.6269, 0.7469], ["O", 0.9956, 0.0119, 0.9609], ["O", 0.3658, 0.6459, 0.962], ["O", 0.6406, 0.8198, 0.799], ["O", 0.1655, 0.9447, 0.7407], ["Ti", 0.3719, 0.53, 0.9372], ["Zn", 0.357, 0.6448, 0.755], ["Zn", 0.8203, 0.3349, 0.6599], ["O", 0.5468, 0.8808, 0.6935], ["O", 0.6396, 0.4573, 0.9156], ["Zn", 0.6171, 0.8155, 0.8872], ["O", 0.1222, 0.1331, 0.8614], ["Zn", 0.6423, 0.7861, 0.7092], ["Zn", 0.0706, 0.3798, 0.9363], ["O", 0.7071, 0.8557, 0.9603], ["O", 0.6539, 0.3338, 0.6426], ["O", 0.1738, 0.348, 0.6451], ["O", 0.1726, 0.8308, 0.6441], ["O", 0.8271, 0.6736, 0.9603], ["Zn", 0.3478, 0.8458, 0.6623], ["O", 0.8144, 0.6472, 0.6443], ["O", 0.0404, 0.142, 0.7452], ["O", 0.9975, 0.9534, 0.8095], ["O", 0.9866, 0.7793, 0.8504], ["Ti", 0.0974, 0.2845, 0.8387], ["Zn", 0.1609, 0.9907, 0.6625], ["O", 0.5295, 0.3462, 0.6937], ["O", 0.8374, 0.9387, 0.7051], ["O", 0.542, 0.6508, 0.9149], ["O", 0.7135, 0.5433, 0.8462], ["O", 0.9911, 0.4986, 0.6432], ["O", 0.6798, 0.0354, 0.741], ["O", 0.0054, 0.8342, 0.6855], ["O", 0.4501, 0.7428, 0.8612], ["O", 0.1842, 0.4691, 0.7411], ["Zn", 0.0187, 0.9571, 0.7179], ["O", 0.7595, 0.8271, 0.8576], ["O", 0.3312, 0.6786, 0.6446], ["O", 0.9727, 0.4504, 0.9583], ["O", 0.0118, 0.0276, 0.6448], ["Zn", 0.9576, 0.0778, 0.8856], ["Zn", 0.0222, 0.1035, 0.7847], ["Zn", 0.5641, 0.2109, 0.7758], ["Zn", 0.6641, 0.9927, 0.7818], ["O", 0.2062, 0.3487, 0.9614], ["O", 0.5387, 0.049, 0.7964], ["Ti", 0.6806, 0.6171, 0.9326], ["Zn", 0.3353, 0.3321, 0.6629], ["Zn", 0.0065, 0.6701, 0.6683], ["O", 0.2316, 0.51, 0.9127], ["O", 0.6416, 0.6129, 0.6947], ["O", 0.3398, 0.4242, 0.7], ["O", 0.3267, 0.1653, 0.9613], ["Ti", 0.6642, 0.506, 0.6652], ["O", 0.8402, 0.7367, 0.907], ["O", 0.3362, 0.32, 0.9177], ["O", 0.6467, 0.4486, 0.7426], ["O", 0.1871, 0.2611, 0.8056], ["O", 0.7925, 0.2707, 0.9052], ["O", 0.1132, 0.59, 0.6929], ["O", 0.8121, 0.1497, 0.9619], ["Ti", 0.3677, 0.3555, 0.7905], ["O", 0.4488, 0.9787, 0.9606], ["O", 0.379, 0.9968, 0.6919], ["Ti", 0.5203, 0.9925, 0.7189], ["Zn", 0.665, 0.9911, 0.66], ["O", 0.0474, 0.408, 0.8212], ["Ti", 0.1395, 0.6058, 0.8152], ["O", 0.509, 0.161, 0.7366], ["Ti", 0.7433, 0.1714, 0.8745], ["O", 0.0273, 0.1882, 0.9216], ["Zn", 0.2702, 0.5811, 0.8752], ["O", 0.7744, 0.9836, 0.9053], ["Ti", 0.5136, 0.476, 0.7213], ["Ti", 0.4975, 0.301, 0.9353], ["O", 0.3655, 0.8331, 0.742], ["Zn", 0.7883, 0.3115, 0.9442], ["O", 0.3157, 0.8615, 0.9049], ["Ti", 0.6084, 0.3582, 0.8369], ["O", 0.3017, 0.6492, 0.7954], ["Zn", 0.0061, 0.1879, 0.6628], ["O", 0.3296, 0.1629, 0.6452], ["O", 0.7177, 0.2746, 0.8458], ["O", 0.5282, 0.6463, 0.7413], ["Zn", 0.9699, 0.7664, 0.8055], ["O", 0.1866, 0.8205, 0.7924], ["O", 0.8341, 0.1724, 0.6453], ["Zn", 0.8637, 0.1109, 0.7244], ["O", 0.8538, 0.1116, 0.8005], ["Zn", 0.1707, 0.5174, 0.6596], ["Zn", 0.9947, 0.8314, 0.9389], ["Zn", 0.6428, 0.6687, 0.7771], ["Ti", 0.8207, 0.7061, 0.8669], ["Ti", 0.1852, 0.2966, 0.723], ["O", 0.4562, 0.1492, 0.9161], ["O", 0.2458, 0.4096, 0.8574], ["Zn", 0.4979, 0.1579, 0.6628], ["Ti", 0.3269, 0.9788, 0.9359], ["O", 0.6307, 0.3063, 0.9624], ["O", 0.5104, 0.479, 0.6432], ["O", 0.1616, 0.8535, 0.9589], ["O", 0.0173, 0.2888, 0.7024], ["Zn", 0.3603, 0.9567, 0.8092], ["Ti", 0.1921, 0.8072, 0.7532], ["O", 0.1919, 0.1508, 0.7005], ["O", 0.9119, 0.1886, 0.8583], ["Ti", 0.682, 0.3299, 0.7151]]}, "definitions": "The barrier for holes is the channel's valence edge less the insulator's, and that for electrons is the insulator's conduction edge less the channel's. By our own rule, the glass's valence edge passes over one filled level for every 20 anions, which in oxides usually puts it 0.2 to 0.7 eV under the highest, and with nitrogen can put it further. Its conduction edge passes over up to as many empty levels that are spread over fewer than ten atoms.", "run_times": ["r²SCAN and HSE06 on the channel's crystal (4 atoms): 11 s on 16 vCPUs (Intel Xeon).", "melt, quench and vibrations of the glass with PET-MAD, 6 runs (120 atoms): 2,623 to 2,769 s each on 4 vCPUs (AMD EPYC).", "r²SCAN relaxation of the glass in the DFT code, 6 runs (120 atoms): 228 to 1,535 s each on 16 vCPUs (AMD EPYC, Intel Xeon).", "levels of the glass in the DFT code, once with HSE06 and twice with dielectric-dependent PBE0, 6 runs (120 atoms): 412 to 1,030 s each on 16 vCPUs (AMD EPYC, Intel Xeon).", "melt and quench of the insulator on the channel with PET-MAD, 10 runs (304 atoms): 596 to 3,582 s each on 16 vCPUs (AMD EPYC, Intel Xeon).", "r²SCAN relaxation of the stack in the DFT code, 10 runs (394 atoms): 591 to 1,697 s each on 16 vCPUs (Intel Xeon)."]}